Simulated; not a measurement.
{"formula": "V2MnRh", "space_group": "P4/mmm", "property": "electric field gradients and quadrupole couplings", "method": {"name": "r²SCAN", "program": "dft", "known_error": "In our tests on 74 crystals, none a known magnet or with a U, 83 quadrupole couplings lay typically 10% from the measured ones, but small ones can be far off, and in four salts with nearly degenerate d orbitals Fe's Mössbauer splittings were mostly 1.6 to 3 times too large."}, "notes": ["The gradients are for atoms at rest. Vzz is the tensor's principal value of largest size. A coupling is the size of eQVzz/h, for the isotope's tabulated quadrupole moment Q (Stone, IAEA, INDC(NDS)-0833, 2021).", "The gradients are those of the magnetic state, whose order, uneven filling of the orbitals or slight distortion can give a site a gradient or an asymmetry that the structure's symmetry forbids. Where it makes a site's atoms differ, the largest is given. An NQR line leaves out the hyperfine field of that order, which would split it.", "The remaining notes are on the crystal's structure and ground state.", "r²SCAN can give a metal moments that are too large, or that the real one lacks, and can choose the wrong order.", "r²SCAN's large moments on V made several metals' volumes over 5% too large in our tests."], "caution": "Some of these results are doubtful; see the notes after them.", "values": {"sites": {"V": {"Vzz_1e21_V_per_m2": 0.57, "asymmetry": 0.0, "Vzz_axis": "along c", "isotope": "51V", "quadrupole_coupling_size_MHz": 0.714, "highest_NQR_line_MHz": 0.153}, "Mn": {"Vzz_1e21_V_per_m2": 0.59, "asymmetry": 0.0, "isotope": "55Mn", "quadrupole_coupling_size_MHz": 4.67, "highest_NQR_line_MHz": 1.4}, "Rh": {"Vzz_1e21_V_per_m2": 0.15, "asymmetry": 0.0}}}, "structure": {"cell": {"a": 2.961, "c": 6.165}, "sites": [["V", "2g", 0, 0, 0.2395], ["Mn", "1c", 0.5, 0.5, 0], ["Rh", "1d", 0.5, 0.5, 0.5]], "relaxed_in": "r²SCAN", "starting_structure": "a calculated one from the Alexandria database"}, "ground_state": {"method": "r²SCAN", "program": "dft", "energy_above_hull_meV_per_atom": 93, "magnetic_order": "ferrimagnetic"}, "notes_on_the_results": {"notes": ["By Löwdin's projections, V's d orbitals hold 3.87 electrons, and dxy + dx²−y² − (dxz + dyz)/2 − dz² is +0.05, with z along the axis of Vzz. These counts move charge from anions to cations, so they compare only between sites with like neighbours, and to about 0.03 electron. A positive imbalance makes Vzz more positive, but uneven p orbitals, which aren't counted, often outweigh it.", "At Mn and Rh, a coarser mesh of k-points may change the gradient by up to a quarter, or by 0.04 × 10²¹ V/m² where it is small."]}, "run_times": {"this_property": ["r²SCAN single point with electric field gradients, 2 runs (4 atoms, spin-polarised): 46 s (7,056 k-points) and 1.9 min (18,772 k-points) on 16 vCPUs (AMD EPYC).", "r²SCAN single point (4 atoms, 3,872 k-points, spin-polarised): 1.8 min on 4 vCPUs (AMD EPYC).", "Together these used 50 vCPU-minutes."]}}